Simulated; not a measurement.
{"formula": "Ag14InSb", "space_group": "Amm2", "property": "orbital make-up of the electronic states", "method": {"name": "r²SCAN, with Löwdin's projections of the states", "program": "our DFT code", "known_error": "In our tests on 61 crystals, our DFT code and VASP agreed within 0.05 eV on a centre and 1 point on a share nine times in ten, but another choice of orbitals often changes a share by 10 to 60% of itself, and typically moves a centre by 0.1 eV, or by 0.3 for an early metal's d and 0.7 for a metal's p."}, "notes": ["Our DFT code projects the states on free atoms' orbitals, made orthogonal by Löwdin's method, and our own script averages over energy, so counts and shares are approximate.", "A shell's centre is the mean energy of the middle 80% of its filled states, over all its element's atoms, and its marks are the means around their 10% and 90% points. Its count includes its share of the bonds, so a formally empty shell has one too.", "Energies are from the Fermi level, and states are counted down to −12 eV, or −17 for In 5s, In 5p, Sb 5s and Sb 5p. A shell may have gaps between its marks, so its centre is a mean and needn't be a level. Weight in a distant band can pull a mark far out, and the centre too.", "Densities of states are of both spins, and are converged to about 5%, except beside narrow peaks and in dips. Those at the Fermi level are averaged over about 0.1 eV, so beside a steep edge they take in its tail.", "These states are calculated without spin–orbit coupling, which would split In 5p and Sb 5p."], "caution": "Some of these results are doubtful; see the notes after them.", "structure": {"cell": {"a": 9.574, "b": 6.015, "c": 10.105}, "sites": [["Ag", "2a", 0, 0, 0], ["Ag", "2a", 0, 0, 0.4993], ["Ag", "4c", 0.2439, 0, 0.1684], ["Ag", "4c", 0.2457, 0, 0.6691], ["Ag", "4d", 0, 0.2495, 0.7483], ["Ag", "4e", 0.5, 0.2489, 0.0862], ["Ag", "8f", 0.2413, 0.247, 0.9215], ["In", "2b", 0.5, 0, 0.8356], ["Sb", "2b", 0.5, 0, 0.3381]], "relaxed_in": "r²SCAN", "starting_structure": "a calculated one from the Alexandria database"}, "values": {"filled_shells": {"Ag 4d": {"electrons_per_atom": 9.9, "centre_eV": -4.84, "lower_mark_eV": -6.1, "upper_mark_eV": -3.5}, "In 5s": {"electrons_per_atom": 1.4, "centre_eV": -5.88, "lower_mark_eV": -9.2, "upper_mark_eV": -1.1}, "In 5p": {"electrons_per_atom": 2.6, "centre_eV": -3.67, "lower_mark_eV": -8.1, "upper_mark_eV": -0.6}, "Sb 5s": {"electrons_per_atom": 1.8, "centre_eV": -9.54, "lower_mark_eV": -11.3, "upper_mark_eV": -2.3}, "Sb 5p": {"electrons_per_atom": 3.7, "centre_eV": -3.97, "lower_mark_eV": -7.1, "upper_mark_eV": -0.8}}, "states_at_the_fermi_level_per_eV_per_atom": 0.25, "mean_states_per_eV_per_atom_in_ranges_from_the_fermi_level": {"−1.5 to 0 eV": 0.26, "−0.3 to 0 eV": 0.23, "0 to 0.3 eV": 0.28, "0 to 1.5 eV": 0.26}, "shares_at_the_fermi_level_percent": {"Ag 4d": 12, "In 5p": 10, "Sb 5p": 10, "In 5s": 3, "Sb 5s": 2, "the rest": 63}, "states_at_the_fermi_level_per_eV_per_atom_of_its_element": {"Ag 4d": 0.035, "In 5s": 0.13, "In 5p": 0.39, "Sb 5s": 0.066, "Sb 5p": 0.39}}, "ground_state": {"method": "r²SCAN", "program": "our DFT code", "energy_above_hull_meV_per_atom": 57, "magnetic_order": "none"}, "notes_on_the_results": {"notes": ["Within 1.5 eV of the Fermi level the density of states, per eV and atom and averaged over about 0.1 eV, is highest (0.30) at −0.65 eV. Within 1.5 eV of the Fermi level it is lowest (0.22) at −1.45 eV.", "The rest of the states lies in shells that aren't named, such as most elements' outer s, or in no orbital, as between the atoms. At the Fermi level it is so large that the named shells are a poor description. Most metals' empty p shells aren't projected on, so their neighbours' counts and shares take in part of that weight."]}, "run_times": {"this_property": ["Our DFT code, r²SCAN single point with density of states (16 atoms, 196 k-points, 1,183-point k-mesh for the density of states): 3.7 min on 16 vCPUs (Intel Xeon)."]}}